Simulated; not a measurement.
{"formula": "NbRu3P2", "space_group": "Pmc2_1", "property": "Mössbauer parameters", "of": {"nucleus": "99Ru"}, "method": {"name": "r²SCAN", "program": "dft", "known_error": "In our tests its isomer shifts missed 11 measured ones by 0.06 mm/s on average, of a range of 1.9."}, "notes": ["The parameters are for atoms at rest. Velocities are for the γ ray of 89.4 keV. The coupling is eQVzz, for the excited level's tabulated quadrupole moment Q of +231 mb (Stone, IAEA, INDC(NDS)-0833, 2021). A site's number counts its element's sites in the structure's order.", "The isomer shift is against Ru metal, from the density at the nucleus by a straight line that is fitted to the measured shifts of 11 sites. Four of those are complex ions, which we calculated in salts of our own choice. We haven't compared this nucleus's calculated couplings with measured ones.", "Where the asymmetry is near 1, the signs and Vzz's axis say little."], "caution": "Some of these results are doubtful; see the notes after them.", "structure": {"cell": {"a": 3.808, "b": 6.867, "c": 6.254}, "sites": [["Nb", "2a", 0, 0.0902, 0], ["Ru", "2a", 0, 0.3198, 0.381], ["Ru", "2b", 0.5, 0.1855, 0.671], ["Ru", "2b", 0.5, 0.4074, 0.0629], ["P", "2a", 0, 0.3766, 0.7487], ["P", "2b", 0.5, 0.1377, 0.2944]], "relaxed_in": "r²SCAN", "starting_structure": "a guess, made by putting other elements into another crystal's structure, and relaxing or resizing it with learned potentials"}, "values": {"sites": {"Ru1": {"isomer_shift_mm_per_s": -0.32, "quadrupole_coupling_mm_per_s": 0.08, "Vzz_1e21_V_per_m2": 1.02, "asymmetry": 0.78, "Vzz_axis": "at 46° to its shortest bond (to P)"}, "Ru2": {"isomer_shift_mm_per_s": -0.33, "quadrupole_coupling_mm_per_s": 0.21, "Vzz_1e21_V_per_m2": 2.75, "asymmetry": 0.99}, "Ru3": {"isomer_shift_mm_per_s": -0.67, "quadrupole_coupling_mm_per_s": -0.52, "Vzz_1e21_V_per_m2": -6.72, "asymmetry": 0.92, "Vzz_axis": "at 14° to its shortest bond (to P)"}}, "mean_isomer_shift_mm_per_s": -0.44}, "ground_state": {"method": "r²SCAN", "program": "dft", "energy_above_hull_meV_per_atom": 5, "magnetic_order": "none"}, "notes_on_the_results": {"notes": ["At Ru2 the asymmetry is so near 1 that the quadrupole coupling and Vzz have no sign.", "By Löwdin's projections, Ru1's d orbitals hold 7.46 electrons, and dxy + dx²−y² − (dxz + dyz)/2 − dz² is +0.03, with z along the axis of Vzz; Ru2's d orbitals hold 7.45 electrons, and dxy + dx²−y² − (dxz + dyz)/2 − dz² is −0.03, with z along the axis of Vzz; Ru3's d orbitals hold 7.39 electrons, and dxy + dx²−y² − (dxz + dyz)/2 − dz² is −0.03, with z along the axis of Vzz. These counts move charge from anions to cations, so they compare only between sites with like neighbours, and to about 0.03 electron. A positive imbalance makes Vzz more positive, but uneven p orbitals, which aren't counted, often outweigh it."]}, "run_times": {"this_property": ["r²SCAN single point with electric field gradients (12 atoms, 1,176 k-points): 26 s on 16 vCPUs (AMD EPYC).", "r²SCAN single point with electric field gradients (12 atoms, 540 k-points): 40 s on 4 vCPUs (AMD EPYC).", "r²SCAN single point (12 atoms, 540 k-points): 61 s on 4 vCPUs (AMD EPYC).", "Together these used 14 vCPU-minutes."]}}